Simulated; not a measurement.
{"formula": "BaBiCuSe3", "space_group": "P2_1/m", "property": "band gap under pressure", "method": {"name": "r²SCAN+rVV10, from cells of slightly less and more volume with the shape and atoms relaxed, at 0 K", "program": "dft", "known_error": "In our tests of r²SCAN on nine mostly stiff crystals without moments, the gap's dE/d ln V was on average 1.0 eV from the measured one and its dE/dP 7 meV per GPa, though a soft crystal's error per GPa can be many times that."}, "notes": ["The remaining notes are on the crystal's structure and ground state.", "The ground state's two gaps alone don't show whether spin–orbit coupling has inverted the bands.", "r²SCAN+rVV10 puts Cu's and Ag's filled d levels too high, so such a compound's gap is typically 0.6 to 1.1 eV too narrow, and can close.", "With spin–orbit coupling a gap in r²SCAN+rVV10 is usually too narrow, unless the bands are inverted, so it needn't be nearer the real one than the gap without."], "caution": "Some of these results are doubtful; see the notes after them.", "structure": {"cell": {"a": 8.942, "b": 4.189, "c": 9.164, "beta": 104.28}, "sites": [["Ba", "2e", 0.1844, 0.25, 0.2452], ["Bi", "2e", 0.6685, 0.25, 0.1574], ["Cu", "2e", 0.0721, 0.25, 0.5795], ["Se", "2e", 0.1084, 0.25, 0.8645], ["Se", "2e", 0.5568, 0.25, 0.8248], ["Se", "2e", 0.7912, 0.25, 0.4789]], "relaxed_in": "r²SCAN+rVV10", "starting_structure": "a calculated one from the Alexandria database"}, "values": {"gap_slope_with_pressure_meV_per_GPa": 60.6, "gap_slope_with_log_volume_eV": -2.74, "least_direct_gap_slope_with_log_volume_eV": -2.93, "hydrostatic_bulk_modulus_GPa": 45.3}, "ground_state": {"method": "r²SCAN+rVV10", "program": "dft", "energy_above_hull_meV_per_atom": 14, "band_gap_eV": 0.87, "band_gap_with_spin_orbit_eV": 0.32, "magnetic_order": "none"}, "notes_on_the_results": {"notes": ["With 2% less and more volume (steps of 0.02 in ln V), and the shape and atoms relaxed, the pressure changes by +0.94 and −0.87 GPa, which is a bulk modulus of 45.3 GPa. Each 1% of volume changes a by 0.42%, b by 0.24% and c by 0.33%, and the angles too.", "The r²SCAN+rVV10 gap changes by +54 meV when squeezed and by −56 meV when stretched, so dE/d ln V is −2.74 eV and dE/dP is 60.6 meV per GPa.", "The least direct gap changes by +58 meV when squeezed and by −59 meV when stretched, so its dE/d ln V is −2.93 eV and its dE/dP is 64.6 meV per GPa.", "Spin–orbit coupling more than halves the gap in r²SCAN+rVV10, so these values, which leave it out, may be far off.", "The remaining notes are on the crystal's structure and ground state.", "The crystal lies 14 meV per atom above another structure of this formula, one built by analogy with a form of BaLaCuSe₃, in space group Pnma."]}, "run_times": {"this_property": ["r²SCAN+rVV10 relaxation in a fixed cell, 9 runs (12 atoms, 120 k-points): from 17 s (3 steps) to 29 s (7 steps) on 16 vCPUs (AMD EPYC), summing to 3.5 min.", "r²SCAN+rVV10 single point with band energies, 3 runs (12 atoms, 72 k-points, bands at 60 k-points): 13 to 14 s each on 16 vCPUs (AMD EPYC), summing to 41 s.", "Together these used 66 vCPU-minutes."]}}